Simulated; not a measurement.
{"formula": "Sc12Co5Al", "space_group": "Immm", "property": "electric field gradients and quadrupole couplings", "method": {"name": "r²SCAN", "program": "dft", "known_error": "In our tests on 74 crystals, none a known magnet or with a U, 83 quadrupole couplings lay typically 10% from the measured ones, but small ones can be far off, and in four salts with nearly degenerate d orbitals Fe's Mössbauer splittings were mostly 1.6 to 3 times too large."}, "notes": ["The gradients are for atoms at rest. Vzz is the tensor's principal value of largest size. A coupling is the size of eQVzz/h, for the isotope's tabulated quadrupole moment Q (Stone, IAEA, INDC(NDS)-0833, 2021). A site's number counts its element's sites in the structure's order.", "The gradients are those of the magnetic state, whose order, uneven filling of the orbitals or slight distortion can give a site a gradient or an asymmetry that the structure's symmetry forbids. Where it makes a site's atoms differ, the largest is given. An NQR line leaves out the hyperfine field of that order, which would split it.", "The remaining notes are on the crystal's structure and ground state.", "r²SCAN puts the magnetic metals Cr, Fe and Co too low in energy beside many of their compounds, so one that has been made can seem unstable, most of all where that element is among its competing phases.", "r²SCAN can give a metal moments that are too large, or that the real one lacks, and can choose the wrong order."], "caution": "Some of these results are doubtful; see the notes after them.", "structure": {"cell": {"a": 8.716, "b": 8.619, "c": 9.187}, "sites": [["Sc", "8l", 0, 0.3065, 0.3228], ["Sc", "8m", 0.1926, 0, 0.2273], ["Sc", "8n", 0.1826, 0.2789, 0], ["Co", "2a", 0, 0, 0], ["Co", "4e", 0.3492, 0, 0], ["Co", "4j", 0.5, 0, 0.3813], ["Al", "2c", 0.5, 0.5, 0]], "relaxed_in": "r²SCAN", "starting_structure": "a calculated one from the Alexandria database"}, "values": {"sites": {"Sc1": {"Vzz_1e21_V_per_m2": 0.56, "asymmetry": 0.66, "isotope": "45Sc", "quadrupole_coupling_size_MHz": 2.98, "highest_NQR_line_MHz": 0.608}, "Sc2": {"Vzz_1e21_V_per_m2": 2.59, "asymmetry": 0.31, "isotope": "45Sc", "quadrupole_coupling_size_MHz": 13.8, "highest_NQR_line_MHz": 2.92}, "Sc3": {"Vzz_1e21_V_per_m2": -3.08, "asymmetry": 0.49, "isotope": "45Sc", "quadrupole_coupling_size_MHz": 16.4, "highest_NQR_line_MHz": 3.42}, "Co1": {"Vzz_1e21_V_per_m2": 3.63, "asymmetry": 0.86, "isotope": "59Co", "quadrupole_coupling_size_MHz": 36.9, "highest_NQR_line_MHz": 7.28}, "Co2": {"Vzz_1e21_V_per_m2": 6.1, "asymmetry": 0.01, "isotope": "59Co", "quadrupole_coupling_size_MHz": 61.9, "highest_NQR_line_MHz": 13.3}, "Co3": {"Vzz_1e21_V_per_m2": -4.73, "asymmetry": 0.63, "isotope": "59Co", "quadrupole_coupling_size_MHz": 48.1, "highest_NQR_line_MHz": 9.88}, "Al": {"Vzz_1e21_V_per_m2": 1.27, "asymmetry": 0.89, "Vzz_axis": "along a", "isotope": "27Al", "quadrupole_coupling_size_MHz": 4.49, "highest_NQR_line_MHz": 1.21}}}, "ground_state": {"method": "r²SCAN", "program": "dft", "energy_above_hull_meV_per_atom": 17, "magnetic_order": "antiferromagnetic"}, "notes_on_the_results": {"notes": ["By Löwdin's projections, Al's p orbital along the axis of Vzz holds 1.01 electrons, and the two across it 1.04 each on average. These counts move charge from anions to cations, so they compare only between sites with like neighbours, and to about 0.03 electron. In our tests an imbalance of under 0.2 electron followed the gradient poorly.", "At Sc1, Sc2, Sc3, Co1, Co2 and Co3, a coarser mesh of k-points may change the gradient by up to a quarter, or by 0.04 × 10²¹ V/m² where it is small.", "Where the asymmetry is near 1, Vzz's sign and axis say little."]}, "run_times": {"this_property": ["r²SCAN single point with electric field gradients, 2 runs (36 atoms, spin-polarised): 1.8 min (96 k-points) and 2.7 min (150 k-points) on 16 vCPUs (AMD EPYC).", "r²SCAN single point (36 atoms, 128 k-points, spin-polarised): 6.1 min on 16 vCPUs (Intel Xeon).", "Together these used 2.8 vCPU-hours."]}}